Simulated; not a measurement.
{"formula": "CuFeI2Cl2", "space_group": "P1", "property": "refractive index and optical absorption", "method": {"name": "r²SCAN+U+rVV10 by independent particles, moved to HSE06's gap, without excitons, local fields, phonons or spin–orbit coupling", "program": "dft", "known_error": "We have no test on magnets, and in our tests on 54 other crystals with direct gaps over 1.2 eV, it missed the refractive index measured below the gap by 3% on average."}, "notes": ["The onsets share the error of HSE06's gap. In our tests on 44 magnetic insulators of 3d metals, HSE06 missed the measured gap, mostly an edge of absorption, by 0.7 eV on average, and was usually too wide.", "The remaining notes are on the crystal's structure and ground state.", "r²SCAN binds monovalent Cu in halides too weakly against divalent Cu and the metal, by 0.3 to 0.5 eV for each Cu atom in our tests against measurement. So it makes the real CuCl, CuBr and CuI unstable, and halides with less Cu too stable.", "In our tests on five chlorides and bromides, the gap in r²SCAN with a U was up to 1.5 eV too narrow.", "r²SCAN+U+rVV10 can choose the wrong magnetic order, or give one to a crystal that really has none."], "caution": "Some of these results are doubtful; see the notes after them.", "values": {"refractive_index_at_long_wavelengths": 2.3, "electronic_permittivity": 5.31, "refractive_index_at_589_nm": 3.19, "refractive_index_at_589_nm_by_polarisation": {"at 23° from b": 2.63, "at 9° from a": 3.05, "at 49° from c": 3.77}, "birefringence_at_long_wavelengths": 0.261, "birefringence_at_589_nm": 1.134, "abbe_number": null, "onset_of_direct_absorption_at_1_per_μm_eV": 1.95, "onset_above_band_gap_eV": 0.13, "onset_of_direct_absorption_at_10_per_μm_eV": 2.07, "direct_absorption_at_589_nm_per_μm": 12, "efficiency_of_an_ideal_solar_cell_0.5_μm_thick_by_direct_absorption_percent": 22.0}, "structure": {"cell": {"a": 5.715, "b": 5.692, "c": 6.639, "alpha": 113.15, "beta": 113.16, "gamma": 91.14}, "sites": [["Cu", "1a", 0, 0, 0], ["Fe", "1a", 0.2169, 0.7711, 0.5003], ["I", "1a", 0.375, 0.4012, 0.245], ["I", "1a", 0.6165, 0.1488, 0.7485], ["Cl", "1a", 0.1113, 0.6598, 0.7467], ["Cl", "1a", 0.892, 0.8826, 0.2523]], "relaxed_in": "r²SCAN+U+rVV10 (U = 2.5 eV on Fe)", "starting_structure": "a calculated one from the Open Quantum Materials Database"}, "ground_state": {"method": "r²SCAN+U+rVV10", "program": "dft", "energy_above_hull_meV_per_atom": 138, "magnetic_order": "antiferromagnetic"}, "notes_on_the_results": {"notes": ["Every transition is moved up by 0.99 eV, which makes the least direct gap 1.93 eV, as in HSE06. The band gap in HSE06 is 1.82 eV, and without phonons nothing is absorbed between the two.", "The transition across r²SCAN+U+rVV10's least direct gap is weak: its Kane energy 2|p|²/m is 0.02 eV, as a mean over polarisations. No transition at that point up to 3.0 eV higher has a mean Kane energy of 1 eV.", "The polarisations' onsets lie close together: their spread, from where one reaches 1 per μm to where all do, is 0.05 eV.", "Up to 9 eV, the mean ε₂, smoothed by 0.1 eV, has peaks of 8.9 at 2.4 eV, 1.7 at 3.8 eV, 1.5 at 4.9 eV and 2.4 at 6.5 eV.", "Light of 589 nm lies above the direct gap, so the index there is the real part of a complex one, which we haven't tested and which can change fast with the wavelength. The mean index doesn't rise from 656 nm to 486, where it is 2.90 and 2.27, so it has no Abbe number.", "Sunlight (AM1.5G) offers 19.2 mA/cm² above the band gap of 1.82 eV, of which a film 500 nm thick on a mirror, with no reflection at its front, absorbs 15.8 by direct transitions. With only the radiative loss of a perfect absorber with that gap, a film's efficiency would be 22.0%. That is as uncertain as the absorption near the edge.", "The shift exceeds the gap that it corrects, so the strength of the absorption near the edge is uncertain. Where that absorption is strong, the index is uncertain too, even at long wavelengths. In a magnet one shift for all transitions is crude, and those within an ion's own shell, which colour many such crystals, are missing. If p, d or f levels of I form a band edge, spin–orbit coupling mixes them, which can brighten a weak or forbidden transition, though not one that parity forbids."]}, "run_times": {"this_property": ["HSE06 single point with band energies (12 atoms, 18 k-points, bands at 7 k-points, spin-polarised): 38 s on 16 vCPUs (AMD EPYC).", "r²SCAN+U+rVV10 single point with independent-particle optics (12 atoms, 120 k-points, 60-point k-mesh for the optics, 156 bands, k·p interpolation between the k-points, spin-polarised): 2.3 min on 16 vCPUs (Intel Xeon).", "r²SCAN+U+rVV10 single point with independent-particle optics (12 atoms, 120 k-points, 1 k-point for the optics, 30 empty bands, spin-polarised): 3.1 min on 16 vCPUs (Intel Xeon).", "Together these used 96 vCPU-minutes."]}}